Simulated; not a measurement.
{"formula": "BaPuTiO6", "space_group": "P-31c", "property": "band gap", "method": {"name": "HSE06, without phonons or spin–orbit coupling", "program": "dft", "known_error": "We have no test on such magnets, and in our tests on four magnetic dioxides of actinides HSE06 missed the measured gap by 0.3 eV on average."}, "notes": ["HSE06 with spin–orbit coupling isn't set up here for magnets.", "Spin–orbit coupling, which is left out, splits a partly filled f shell, and may change this gap markedly.", "The remaining notes are on the crystal's structure and ground state.", "A partly filled 5f shell has several states in r²SCAN, and a calculation can end in one that is up to 0.1 eV per atom above the lowest, with another gap and another ranking of the magnetic orders.", "r²SCAN puts the filled 5f levels of plutonium too high and the empty ones too low, so the real gap may be much wider than r²SCAN's, as it was by 1.5 to 2 eV in our tests of three dioxides.", "The ground state's two gaps alone don't show whether spin–orbit coupling has inverted the bands.", "r²SCAN can choose the wrong magnetic order, or give one to a crystal that really has none."], "caution": "Some of these results are doubtful; see the notes after them.", "structure": {"cell": {"a": 5.417, "c": 11.345}, "sites": [["Ba", "2b", 0, 0, 0], ["Pu", "2c", "1/3", "2/3", 0.25], ["Ti", "2d", "2/3", "1/3", 0.25], ["O", "12i", 0.0117, 0.3897, 0.6529]], "relaxed_in": "r²SCAN", "starting_structure": "a calculated one from the Alexandria database"}, "values": {"band_gap_eV": 2.59, "gap_type": "direct", "valence_top_at": "M", "conduction_bottom_at": "M", "least_direct_gap_eV": 2.59, "band_gap_with_spin_orbit_eV": null}, "ground_state": {"method": "r²SCAN", "program": "dft", "energy_above_hull_meV_per_atom": 79, "band_gap_eV": 0.68, "band_gap_with_spin_orbit_eV": 0.13, "magnetic_order": "ferromagnetic", "kind_of_order_is_decided_in_this_method": false}, "notes_on_the_results": {"notes": ["Both edges belong to the majority spin.", "The valence bands are as high at Γ, to within 0.01 eV.", "HSE06's state is the lower of two that were found with the d or f orbitals filled differently, by 4 meV per atom.", "The remaining notes are on the crystal's structure and ground state.", "The ground state's moments on plutonium are the spins alone, without the orbital moments that spin–orbit coupling brings. The real moments on plutonium, and their order, may be quite different, or they may vanish.", "The magnetic order is undecided, since the lowest states are too close to rank with confidence.", "The gap depends on the order: in r²SCAN and on the same k-points, another state, with opposed spins and no net moment, has a gap that is 0.08 eV wider."]}, "run_times": {"this_property": ["HSE06 single point, 2 runs (18 atoms, 32 k-points, spin-polarised): 93 s to 5.6 min each on 16 vCPUs (Intel Xeon).", "PBEsol+U single point, 2 runs (18 atoms, 12 k-points, spin-polarised): 18 to 29 s each on 4 vCPUs (Intel Xeon).", "PBEsol+U search for the lowest filling of the orbitals (18 atoms, 12 k-points, spin-polarised, light settings): 3.2 min on 4 vCPUs (Intel Xeon).", "Together these used 2.2 vCPU-hours."]}}